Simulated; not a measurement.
{"formula": "Y3Cu3Si", "space_group": "C2/m", "property": "electric field gradients and quadrupole couplings", "method": {"name": "r²SCAN", "program": "dft", "known_error": "In our tests on 74 crystals, 83 quadrupole couplings of various elements lay typically 10% from the measured ones, and within 25% four times in five, though small ones can be far off."}, "notes": ["The gradients are for atoms at rest. Vzz is the tensor's principal value of largest size. A coupling is the size of eQVzz/h, for the isotope's tabulated quadrupole moment Q (Stone, IAEA, INDC(NDS)-0833, 2021). A site's number counts its element's sites in the structure's order."], "caution": "Some of these results are doubtful; see the notes after them.", "structure": {"cell": {"a": 10.133, "b": 4.076, "c": 14.492, "beta": 109.11}, "sites": [["Y", "4i", 0.0417, 0, 0.3932], ["Y", "4i", 0.1019, 0, 0.9197], ["Y", "4i", 0.2538, 0, 0.2352], ["Cu", "4i", 0.3603, 0, 0.4595], ["Cu", "4i", 0.397, 0, 0.9221], ["Cu", "4i", 0.4525, 0, 0.7631], ["Si", "4i", 0.2519, 0, 0.6104]], "relaxed_in": "r²SCAN", "starting_structure": "a calculated one from the Alexandria database"}, "values": {"sites": {"Y1": {"Vzz_1e21_V_per_m2": 3.67, "asymmetry": 0.52}, "Y2": {"Vzz_1e21_V_per_m2": 5.08, "asymmetry": 0.09}, "Y3": {"Vzz_1e21_V_per_m2": 5.01, "asymmetry": 0.13}, "Cu1": {"Vzz_1e21_V_per_m2": 3.92, "asymmetry": 0.12, "Vzz_axis": "at 82° to its shortest bond (to Si)", "isotope": "63Cu", "quadrupole_coupling_size_MHz": 20.8, "highest_NQR_line_MHz": 10.4}, "Cu2": {"Vzz_1e21_V_per_m2": -5.0, "asymmetry": 0.24, "Vzz_axis": "at 31° to its shortest bond (to Cu)", "isotope": "63Cu", "quadrupole_coupling_size_MHz": 26.6, "highest_NQR_line_MHz": 13.4}, "Cu3": {"Vzz_1e21_V_per_m2": -4.47, "asymmetry": 0.14, "Vzz_axis": "at 18° to its shortest bond (to Si)", "isotope": "63Cu", "quadrupole_coupling_size_MHz": 23.8, "highest_NQR_line_MHz": 11.9}, "Si": {"Vzz_1e21_V_per_m2": 2.11, "asymmetry": 0.45}}}, "ground_state": {"method": "r²SCAN", "program": "dft", "energy_above_hull_meV_per_atom": 43, "magnetic_order": "none"}, "notes_on_the_results": {"notes": ["By Löwdin's projections, Cu1's d orbitals hold 9.68 electrons, and dxy + dx²−y² − (dxz + dyz)/2 − dz² is −0.02, with z along the axis of Vzz; Cu2's d orbitals hold 9.71 electrons, and dxy + dx²−y² − (dxz + dyz)/2 − dz² is −0.01, with z along the axis of Vzz; Cu3's d orbitals hold 9.69 electrons, and dxy + dx²−y² − (dxz + dyz)/2 − dz² is 0.00, with z along the axis of Vzz. These counts move charge from anions to cations, so they compare only between sites with like neighbours, and to about 0.03 electron. A positive imbalance makes Vzz more positive, but uneven p orbitals, which aren't counted, often outweigh it.", "At Y1, Y2, Y3 and Si, a coarser mesh of k-points may change the gradient by up to a quarter, or by 0.04 × 10²¹ V/m² where it is small."]}, "run_times": {"this_property": ["r²SCAN single point with electric field gradients, 2 runs (14 atoms): 18 s (400 k-points) and 57 s (800 k-points) on 16 vCPUs.", "r²SCAN single point (14 atoms, 400 k-points): 31 s on 16 vCPUs (Intel Xeon).", "Together these used 28 vCPU-minutes."]}}